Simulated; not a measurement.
{"formula": "PuZr2F11", "space_group": "Ibam", "property": "relaxed structure and formation energy", "method": {"name": "r²SCAN", "program": "dft", "known_error": "On compounds of Pa to Cm in our tests, with or without rVV10, it missed over 50 measured formation enthalpies by 0.07 to 0.08 eV per atom and 147 volumes by 2.2% on average."}, "notes": ["A learned potential took the relaxation's first steps, and DFT finished it. No distortion of lower symmetry was looked for, except any that an order of spins or orbitals brings, so the crystal may be unstable against one.", "In our tests the cohesive energies of 22 transition metals missed by 0.4 eV per atom on average, and a compound carries its elements' errors in proportion.", "In our tests the cohesive energies of Th to Cm missed by up to 1 eV per atom.", "The density takes Pu's mass number as 244.", "A label such as F1 counts that element's sites, in the structure's order.", "A partly filled 5f shell has several states in r²SCAN, and a calculation can end in one that is up to 0.1 eV per atom above the lowest, with another gap and another ranking of the magnetic orders.", "The moments on plutonium are the spins alone, without the orbital moment, which opposes the spin and is usually as large or larger. The real moments on plutonium, and their order, may be quite different, or they may vanish. With five 5f electrons plutonium's real moment is about 1 μB at most, and with six it is zero, so a larger spin here doesn't mean a larger real moment.", "Plutonium has no stable isotope, so this crystal is radioactive.", "r²SCAN can choose the wrong magnetic order, or give one to a crystal that really has none."], "caution": "Some of these results are doubtful; see the notes after them.", "structure": {"cell": {"a": 7.8, "b": 10.119, "c": 10.957}, "sites": [["Pu", "4a", 0, 0, 0.25], ["Zr", "8j", 0.1321, 0.3188, 0], ["F", "4d", 0.5, 0, 0], ["F", "8j", 0.1302, 0.7189, 0], ["F", "16k", 0.1026, 0.1833, 0.1362], ["F", "16k", 0.2367, 0.0794, 0.3698]], "relaxed_in": "r²SCAN", "before_relaxation": {"source": "a calculated one from the Alexandria database", "space_group": "Ibam", "cell": {"a": 7.898, "b": 10.193, "c": 11.075}, "sites": [["Pu", "4a", 0, 0, 0.25], ["Zr", "8j", 0.1343, 0.3186, 0], ["F", "4d", 0.5, 0, 0], ["F", "8j", 0.1279, 0.7193, 0], ["F", "16k", 0.1045, 0.1817, 0.1362], ["F", "16k", 0.2348, 0.0788, 0.369]]}}, "values": {"formation_energy_eV_per_atom": -4.064, "cohesive_energy_eV_per_atom": 5.8, "band_gap_eV": 0.84, "gap_is_direct": true, "least_direct_gap_eV": 0.84, "density_g_per_cm3": 4.88, "volume_Å3_per_atom": 15.44, "magnetic_order": "ferromagnetic", "kind_of_order_is_decided_in_this_method": false, "net_moment_μB_per_formula_unit": 5.0, "dimensions_of_bonding": 3, "is_polar": false, "nearest_neighbours_Å": {"Zr–F": 2.04, "Pu–F": 2.37}, "neighbours": {"Pu": "8 F (4 at 2.37 and 4 at 2.40 Å) [PuF₈ square antiprism]", "Zr": "7 F at 2.04 to 2.11 Å", "F1": "2 Zr at 2.10 Å (180° apart)", "F2": "2 Zr at 2.08 and 2.11 Å (162° apart)", "F3": "1 Zr at 2.04 Å and 1 Pu at 2.37 Å", "F4": "1 Zr at 2.04 Å and 1 Pu at 2.40 Å"}}, "notes_on_the_results": {"notes": ["The lowest orders that were compared lie within 1 meV per magnetic atom of each other, so in this method the crystal would order only below about 10 K, if at all, unless other pairs of spins couple more strongly.", "Through its 8 F, Pu shares corners with 8 Zr. Through its 7 F, Zr shares corners with 4 Pu and 3 Zr.", "The formation energy is relative to distorted δ-Pu (not its usual form, antiferromagnetic in r²SCAN, unlike the real metal), ω-Zr (lower in r²SCAN than its usual form) and F₂ molecules.", "No energy above the hull was calculated in this method.", "The magnetic order is undecided, since the lowest states are too close to rank with confidence.", "An order of the f orbitals shifts atoms by up to 0.02 Å, which is averaged out in the structure that is given.", "The band gap is direct, at Γ. Both edges of the gap belong to the majority spin. The conduction bands are as low at a point near k = (0.34, 0, 0.36), to within 0.01 eV. r²SCAN puts the filled 5f levels of plutonium too high and the empty ones too low, so the real gap may be much wider than r²SCAN's, as it was by 1.5 to 2 eV in our tests of three dioxides. Here k is in the reciprocal axes of the conventional cell.", "The f electrons can settle in several states here, and a plain start needn't reach the lowest. So after a first relaxation and search of the magnetic orders, the DFT code searched for it, on coarse settings and with no symmetry imposed. The r²SCAN structure and order were then found again, starting from that search's orbitals, which have less symmetry than the structure that is given, as the final ones may. A lower state may still exist, as in a larger cell. Each search of the orbitals was also tried with a negligible U, of 10⁻⁶ eV, which can change where it ends. The crystal isn't compared with competing phases, since their orbitals weren't searched in that way. The ground state wasn't run with spin–orbit coupling."]}, "run_times": {"relaxation_and_ground_state": ["The learned potential PET-OMat, first guess at the structure, which DFT may not use (28 atoms): 13 s on 4 vCPUs (AMD EPYC).", "r²SCAN single point, 20 runs (spin-polarised): from 69 s (28 atoms, 32 k-points, light settings) to 12 min (28 atoms, 45 k-points) on 4 vCPUs (Intel Xeon), summing to 83 min.", "r²SCAN single point, 9 runs (spin-polarised): from 53 s (56 atoms, 16 k-points, light settings) to 8.0 min (56 atoms, 48 k-points) on 16 vCPUs (Intel Xeon), summing to 24 min.", "r²SCAN single point (56 atoms, 60 k-points, spin-polarised): 77 min on 32 vCPUs (Intel Xeon).", "r²SCAN relaxation, 4 runs (28 atoms, spin-polarised): from 2.4 min (45 k-points, 7 steps) to 4.8 min (96 k-points, 2 steps) on 16 vCPUs (Intel Xeon), summing to 13 min.", "r²SCAN relaxation (56 atoms, 30 k-points, spin-polarised, 6 steps): 33 min on 32 vCPUs (Intel Xeon).", "r²SCAN relaxation (28 atoms, 45 k-points, spin-polarised, 13 steps): 28 min on 4 vCPUs (Intel Xeon).", "r²SCAN relaxation, with its SCF unconverged, 3 runs (56 atoms, spin-polarised): from 11 min (30 k-points) to 44 min (60 k-points, 4 steps) on 16 vCPUs, summing to 74 min.", "r²SCAN single point, with its SCF unconverged (56 atoms, 60 k-points, spin-polarised): 27 min on 16 vCPUs (Intel Xeon).", "r²SCAN relaxation, out of memory (56 atoms, 60 k-points, spin-polarised): 4 s on 32 vCPUs (Intel Xeon).", "r²SCAN search for the lowest filling of the orbitals, 6 runs (28 atoms, 2×2×2 k-mesh, spin-polarised, light settings): 5.3 to 15 min each on 4 vCPUs (Intel Xeon), summing to 52 min.", "r²SCAN single point with band energies (28 atoms, 96 k-points, bands at 106 k-points, spin-polarised): 2.0 min on 16 vCPUs (Intel Xeon).", "r²SCAN single point with band energies (28 atoms, 96 k-points, bands at 16 k-points, spin-polarised): 6.3 min on 4 vCPUs (Intel Xeon).", "Together these used 107 vCPU-hours."]}}